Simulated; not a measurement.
{"formula": "Pd13Zn3", "space_group": "Amm2", "property": "relaxed structure and formation energy", "method": {"name": "r²SCAN", "program": "dft", "known_error": "On alloys and other crystals with few anions or none in our tests, it missed measured formation enthalpies by 0.05 eV per atom and volumes by 1.5% on average. Its competing phases and elements may have used any of our builds. Put on one zero, their energies agreed within 0.13 meV per atom in nine of ten, but about one magnetic run in fifty ended in another state."}, "notes": ["A learned potential took the relaxation's first steps, and DFT finished it. No distortion of lower symmetry was looked for, except any that an order of spins or orbitals brings, so the crystal may be unstable against one.", "The hull is built from a list of measured and predicted phases of these elements, in the same method. Most of those were relaxed by a learned potential and then loosely by DFT, which in a few left the potential's cell as it was.", "In our tests the cohesive energies of 22 transition metals missed by 0.4 eV per atom on average, and a compound carries its elements' errors in proportion.", "The states at the Fermi level are averaged over about 0.1 eV.", "A label such as Pd1 counts that element's sites, in the structure's order.", "The formation energy is relative to fcc Pd (ferromagnetic in r²SCAN, unlike the real metal; the moments lower that metal by about 10 meV per Pd atom) and hcp Zn.", "Our list of phases has no other structure of this formula, so none was compared."], "values": {"formation_energy_eV_per_atom": -0.259, "energy_above_hull_meV_per_atom": 15, "cohesive_energy_eV_per_atom": 3.87, "band_gap_eV": 0.0, "states_at_fermi_level_per_eV_per_atom": 0.94, "unenhanced_sommerfeld_coefficient_mJ_per_K2_per_mol_of_atoms": 2.21, "density_g_per_cm3": 11.21, "volume_Å3_per_atom": 14.62, "magnetic_order": "none", "dimensions_of_bonding": 3, "is_polar": true, "nearest_neighbours_Å": {"Pd–Zn": 2.63, "Pd–Pd": 2.69}, "neighbours": {"Pd1 and Pd2": "2 Zn at 2.69 to 2.79 Å and 10 Pd at 2.72 to 2.81 Å [cuboctahedron]", "Pd3": "10 Pd at 2.69 to 2.79 Å and 2 Zn at 2.81 Å [cuboctahedron]", "Pd4": "1 Zn at 2.63 Å and 11 Pd at 2.71 to 2.82 Å [cuboctahedron]", "Pd5": "2 Zn at 2.66 Å and 10 Pd at 2.72 to 2.81 Å [cuboctahedron]", "Pd6": "4 Zn (2 at 2.66, 1 at 2.71 and 1 at 2.78 Å) and 8 Pd at 2.69 to 2.82 Å [cuboctahedron]", "Pd7": "3 Zn (1 at 2.67, 1 at 2.73 and 1 at 2.75 Å) and 9 Pd at 2.71 to 2.81 Å [cuboctahedron]", "Zn1": "10 Pd at 2.63 to 2.78 Å and 2 Zn at 2.99 Å [cuboctahedron]", "Zn2": "11 Pd at 2.66 to 2.81 Å and 1 Zn at 2.99 Å [cuboctahedron]"}, "lowest_mixture_of_other_formulas": [{"formula": "Pd8Zn", "space_group": "I4/mmm", "share_of_atoms": 0.656, "formation_energy_eV_per_atom": -0.166, "structure_is_from": "OQMD"}, {"formula": "Pd2Zn", "space_group": "Pnma", "share_of_atoms": 0.344, "formation_energy_eV_per_atom": -0.48, "structure_is_from": "the Materials Project"}], "energy_above_that_mixture_meV_per_atom": 15}, "structure": {"cell": {"a": 7.817, "b": 7.59, "c": 7.884}, "sites": [["Pd", "2a", 0, 0, 0], ["Pd", "2a", 0, 0, 0.497], ["Pd", "2b", 0.5, 0, 0.0037], ["Pd", "4c", 0.2554, 0, 0.247], ["Pd", "4d", 0, 0.2455, 0.7483], ["Pd", "4e", 0.5, 0.2272, 0.7416], ["Pd", "8f", 0.2545, 0.2436, 0.4989], ["Zn", "2b", 0.5, 0, 0.4767], ["Zn", "4c", 0.2419, 0, 0.7565]], "relaxed_in": "r²SCAN", "before_relaxation": {"source": "a calculated one from the Alexandria database", "space_group": "Amm2", "cell": {"a": 7.859, "b": 7.687, "c": 7.999}, "sites": [["Pd", "2a", 0, 0, 0], ["Pd", "2a", 0, 0, 0.4961], ["Pd", "2b", 0.5, 0, 0.0036], ["Pd", "4c", 0.2552, 0, 0.2468], ["Pd", "4d", 0, 0.2456, 0.7477], ["Pd", "4e", 0.5, 0.228, 0.7417], ["Pd", "8f", 0.2541, 0.2444, 0.4985], ["Zn", "2b", 0.5, 0, 0.4775], ["Zn", "4c", 0.2417, 0, 0.7556]]}}, "notes_on_the_results": {"notes": ["The relaxed crystal is itself among the listed phases, one from Alexandria.", "No lower state came from starting with parallel or opposed spins."]}, "run_times": {"relaxation_and_ground_state": ["The learned potential PET-MAD, first guess at the structure, which DFT may not use (16 atoms): 12 s on 4 vCPUs (Intel Xeon).", "r²SCAN single point, 24 runs (16 atoms): from 20 s (36 k-points, spin-polarised) to 3.5 min (150 k-points, spin-polarised, light settings) on 4 vCPUs, summing to 33 min.", "r²SCAN relaxation (16 atoms, 150 k-points, 6 steps): 2.2 min on 4 vCPUs (Intel Xeon 6975P-C).", "r²SCAN relaxation (16 atoms, 392 k-points, 4 steps): 24 s on 16 vCPUs (AMD EPYC).", "r²SCAN single point with band energies (16 atoms, 192 k-points, bands at 154 k-points): 2.2 min on 4 vCPUs (Intel Xeon 6975P-C).", "Together these used 2.6 vCPU-hours."]}}